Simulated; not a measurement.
{"material": "amorphous Si₆₅Na₃₀B₅ oxide", "nominal_atomic_percent": {"B": 1.98, "Na": 11.88, "O": 60.4, "Si": 25.74}, "how_its_cells_were_made": "The learned potential PET-MAD-S 1.6 cooled 6 melts of about 101 atoms (starting temperature 4100 to 4500 K) at 110 to 120 K/ps, with its pressure corrected to DFT's, to 45% of their starting temperature, and then to 300 K in a few ps. VASP, in r²SCAN+rVV10 without spin, then relaxed each glass's atoms and volume at 0 K. Springs kept the hot anions from pairing. So fast a quench leaves more disorder than a real glass has, and the composition may really crystallise or unmix.", "cell": "Number 3 of 6. One cell's values scatter about the glass's.", "atoms_in_the_cell": {"B": 2, "Na": 12, "O": 61, "Si": 26}, "structure": {"method": "A learned potential's quench, last relaxed in r²SCAN+rVV10 by our DFT code.", "cubic_cell_side_angstrom": 11.046, "positions_angstrom": {"B": [[7.13, 1.68, 8.7], [3.25, 3.74, 7.05]], "Na": [[8.96, 6.93, 0.06], [9.0, 2.05, 5.8], [1.87, 3.28, 4.72], [8.91, 10.19, 9.98], [4.63, 0.67, 2.66], [10.81, 8.22, 6.78], [3.62, 0.34, 10.43], [6.57, 9.47, 1.57], [2.02, 2.75, 1.71], [6.18, 3.76, 5.36], [10.25, 3.42, 2.84], [1.68, 6.08, 8.01]], "O": [[5.5, 9.88, 9.33], [8.65, 5.94, 3.12], [8.2, 3.77, 10.75], [1.93, 4.82, 10.05], [7.0, 0.55, 7.9], [3.86, 2.72, 6.21], [11.0, 7.38, 3.54], [5.85, 5.16, 7.2], [9.36, 0.87, 3.64], [10.75, 0.66, 7.88], [5.83, 3.38, 1.0], [0.27, 4.21, 1.05], [2.32, 8.86, 10.78], [0.01, 4.94, 4.64], [8.22, 8.53, 4.24], [4.38, 0.67, 7.89], [8.16, 5.22, 8.41], [4.79, 7.84, 10.78], [0.7, 6.79, 0.24], [6.83, 2.88, 8.12], [6.33, 4.51, 3.24], [8.62, 2.04, 1.46], [7.55, 1.43, 9.98], [0.02, 10.11, 2.74], [2.11, 0.69, 6.73], [9.68, 3.09, 8.32], [3.26, 7.68, 1.89], [2.58, 4.69, 6.48], [3.98, 6.68, 4.24], [0.08, 10.89, 5.29], [5.57, 9.7, 6.71], [10.06, 1.62, 10.32], [10.39, 5.24, 9.79], [7.1, 5.7, 1.01], [6.83, 0.46, 2.72], [1.95, 5.68, 3.13], [4.24, 5.25, 1.93], [8.57, 4.18, 5.54], [0.55, 8.05, 8.91], [1.17, 2.55, 9.03], [3.49, 3.51, 8.4], [6.0, 4.78, 9.81], [6.07, 7.46, 8.45], [10.45, 5.34, 7.16], [7.42, 8.51, 10.5], [0.87, 1.59, 3.27], [9.46, 6.8, 5.33], [8.91, 10.57, 1.34], [5.68, 9.34, 4.19], [3.08, 2.45, 10.84], [1.63, 7.01, 5.47], [4.13, 2.83, 3.09], [0.17, 2.41, 5.99], [10.76, 9.19, 0.16], [3.34, 8.98, 5.37], [4.29, 0.37, 5.24], [6.37, 7.26, 5.75], [4.28, 10.04, 1.12], [9.3, 8.12, 2.08], [6.36, 7.18, 3.04], [3.99, 7.01, 6.88]], "Si": [[8.32, 0.69, 2.38], [10.09, 9.45, 1.63], [0.85, 8.21, 10.45], [7.12, 5.81, 2.64], [5.58, 6.78, 7.08], [0.58, 5.2, 10.93], [3.67, 8.66, 0.65], [0.88, 6.25, 4.2], [8.67, 2.23, 10.91], [6.0, 8.36, 9.82], [5.03, 3.87, 2.35], [4.69, 9.86, 5.35], [3.62, 1.17, 6.52], [9.75, 5.22, 5.65], [3.22, 7.36, 5.49], [6.69, 8.08, 4.38], [3.39, 6.34, 2.74], [6.72, 4.5, 8.4], [2.49, 3.31, 9.68], [9.7, 4.71, 8.45], [5.63, 10.69, 7.97], [9.35, 7.38, 3.67], [10.75, 1.98, 8.87], [0.53, 0.96, 6.42], [6.74, 4.38, 0.14], [10.98, 0.39, 3.71]]}}, "density": {"method": "The volume that VASP's r²SCAN+rVV10 gave after the learned potential's quench.", "known_error": "It was 4% from the measured density (root mean square) in 45 oxide glasses and dense films.", "g_per_cm3": 2.47}, "thermal_conductivity": {"method": "Calculated by the harmonic theory of Allen and Feldman, in r²SCAN+rVV10 without spin, by our plane-wave PAW DFT code. That relaxed the cell's atoms again at its volume, to 0.003 eV/Å, and found its force constants by perturbation theory, at 500 eV and Γ. They were interpolated to 4×4×4 wavevectors, with the long-ranged forces of the Born charges. A mode's diffusivity sums its couplings to the others by the heat flux, and we gave that sum's delta function a Gaussian's standard deviation of 1.3 meV, which is four spacings of the lower half of the modes. The modes have Bose–Einstein statistics, and the structure is frozen at every temperature. Anharmonicity, the long free paths of sound waves, any electrons' heat and a film's interfaces are left out.", "known_error": "It usually reads low, and it failed its check on films. For about 55 bulk oxide glasses at room temperature, it gave a median 0.8 of the measured value, and 0.65 to 1.1 for eight in ten. About a quarter of those were measured as diffusivities, which we multiplied by our own heat capacities. For 19 oxide and nitride films the median was 0.8 too, but that range was 0.5 to 1.6, and it predicted the changes between one laboratory's films no better than assuming none. In–Zn and In–Ga–Zn oxides read 0.45 to 0.75, and no oxide of Hf or Zr could be checked. Other temperatures are nearly unchecked, and the cold values can be much lower still, as Si₃N₄'s was at 100 K.", "at_300_k_w_per_m_k": 0.768, "along_x_y_and_z_at_300_k_w_per_m_k": [0.708, 0.731, 0.864], "by_temperature_w_per_m_k": {"100 K": 0.407, "150 K": 0.549, "200 K": 0.645, "250 K": 0.715, "300 K": 0.768, "400 K": 0.841, "500 K": 0.888, "600 K": 0.919}}, "dielectric_response": {"method": "Perturbation theory in r²SCAN+rVV10 by our DFT code, on a shifted 2×2×2 mesh, with the ions' part from the harmonic modes at Γ. One soft mode can dominate that part in a cell.", "known_error": "These weren't themselves checked against measurements. In 356 oxide cells both constants were a median 2% above those of a method in VASP, whose static constant erred by about 25% against measured oxides. That one was 1.6 to 1.8 times too high for five of nine films with much La or Zr, and only 0.4 to 0.6 of the four highest measured constants, those of Nb₂O₅, SrTa₂O₆, LaLuO₃ and a bismuth borate.", "electronic_dielectric_constant": 2.29, "static_dielectric_constant": 5.95, "mean_born_charges_e": {"B": 2.07, "Na": 1.1, "O": -1.6, "Si": 3.1}}, "run_times": ["r²SCAN+rVV10 relaxation, perturbation theory with a field and Allen–Feldman sums in our DFT code (101 atoms): 431 s on 16 vCPUs (AMD EPYC)."]}